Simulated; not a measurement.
{"formula": "BiNiPaO6", "space_group": "P312", "property": "orbital make-up of the electronic states", "method": {"name": "r²SCAN+U (U = 2.4 eV on Ni), with Löwdin's projections of the states", "program": "our DFT code", "known_error": "In our tests on eleven compounds of Cr to Ni, VASP's U, which acts on other orbitals than our DFT code's, gave the d states 1 to 9 points more of the valence edge, in one made the lowest empty state another band's, and moved the d states' centre up by up to 0.4 eV and the anion's p down by up to 0.6 in the five where those were compared, while another choice of orbitals often changes a share by 10 to 60% of itself."}, "notes": ["Our DFT code projects the states on free atoms' orbitals, made orthogonal by Löwdin's method, and our own script averages over energy, so counts and shares are approximate.", "A shell's centre is the mean energy of the middle 80% of its filled states, over all its element's atoms, and its marks are the means around their 10% and 90% points. Its count includes its share of the bonds, so a formally empty shell has one too.", "What a shell has below the lowest energy that is counted, as in the 2s bands of N, O and F, is left out, so its count can be short.", "Energies are from the valence-band top, and states are counted down to −12 eV, or −17 for Bi 6s. A shell may have gaps between its marks, so its centre is a mean and needn't be a level. Weight in a distant band can pull a mark far out, and the centre too.", "The U lowers the filled states of the shell that it acts on and raises the empty ones, so these figures depend on its size.", "In reality the 5f states of Pa are much changed by spin–orbit coupling and by correlation, which are left out, so their figures are only a rough guide.", "The shares of the highest filled and the lowest empty state are means over any states that are degenerate with them. Those within 0.3 eV can differ, since a flatter band nearby can outweigh that state.", "The rest of the states lies in shells that aren't named, such as most elements' outer s, or in no orbital, as between the atoms. Most metals' empty p shells aren't projected on, so their neighbours' counts and shares take in part of that weight.", "The d shell of Pa is wide enough to take in part of the neighbours' states, so its weight in the filled states can be too high.", "These states are calculated without spin–orbit coupling, which would split Bi 6p.", "The remaining notes are on the crystal's structure and ground state.", "Few compounds of Pa have been made, so a missing competing phase is likelier than usual.", "In our tests on oxides of divalent Mn or Ni, the gap in r²SCAN with a U was mostly too narrow, by up to 1.8 eV.", "r²SCAN+U can choose the wrong magnetic order, or give one to a crystal that really has none."], "structure": {"cell": {"a": 5.272, "c": 4.856}, "sites": [["Bi", "1a", 0, 0, 0], ["Ni", "1c", "1/3", "2/3", 0], ["Pa", "1f", "2/3", "1/3", 0.5], ["O", "6l", 0.0074, 0.3372, 0.7631]], "relaxed_in": "r²SCAN+U (U = 2.4 eV on Ni)", "starting_structure": "a calculated one from the Alexandria database"}, "values": {"filled_shells": {"Bi 6s": {"electrons_per_atom": 1.0, "centre_eV": -8.81, "lower_mark_eV": -12.0, "upper_mark_eV": -7.2}, "Bi 6p": {"electrons_per_atom": 1.1, "centre_eV": -4.41, "lower_mark_eV": -5.2, "upper_mark_eV": -2.3}, "Ni 3d": {"electrons_per_atom": 8.2, "centre_eV": -2.34, "lower_mark_eV": -4.8, "upper_mark_eV": -0.6}, "Pa 6d": {"electrons_per_atom": 1.5, "centre_eV": -3.29, "lower_mark_eV": -5.2, "upper_mark_eV": -1.2}, "Pa 5f": {"electrons_per_atom": 1.4, "centre_eV": -1.96, "lower_mark_eV": -4.1, "upper_mark_eV": -0.7}, "O 2p": {"electrons_per_atom": 4.8, "centre_eV": -2.34, "lower_mark_eV": -4.7, "upper_mark_eV": -0.6}}, "shares_within_0.3_eV_of_the_valence_band_top_percent": {"O 2p": 69, "Ni 3d": 21, "Pa 5f": 4, "Pa 6d": 1, "the rest": 4}, "shares_within_0.3_eV_of_the_conduction_band_bottom_percent": {"O 2p": 35, "Pa 5f": 28, "Bi 6s": 25, "Pa 6d": 4, "Ni 3d": 1, "the rest": 7}, "shares_of_the_highest_filled_state_percent": {"O 2p": 69, "Ni 3d": 22, "Pa 5f": 4, "Pa 6d": 1, "the rest": 3}, "shares_of_the_lowest_empty_state_percent": {"O 2p": 35, "Pa 5f": 25, "Bi 6s": 23, "Ni 3d": 1, "the rest": 15}}, "ground_state": {"method": "r²SCAN+U", "program": "our DFT code", "energy_above_hull_meV_per_atom": 61, "magnetic_order": "antiferromagnetic"}, "run_times": {"this_property": ["Our DFT code, r²SCAN+U single point with density of states (18 atoms, 96 k-points, 972-point k-mesh for the density of states, spin-polarised): 53 s on 16 vCPUs (AMD EPYC)."]}}